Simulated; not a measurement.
{"series": "Ru(tmm)(CO)2* (tmm is trimethylenemethane, C4H6), on the clean faces of conductors", "what_changes": "the face", "about": "These values are gathered from the members' own records, and the series may have further members that aren't given here. A pair of members is compared in the methods that have both. The methods disagree on it if two put it in opposite orders, each by more than any stated margin, and it's otherwise too close to tell if one is within that margin. Signs are counted likewise. A percentage is null where the mean size is within the margin. Agreement between methods doesn't show that they're right.", "quantities": [{"quantity": "the energy of Ru(solid) + 6 CH4(g) + 2 H2O(g) → Ru(tmm)(CO)2* + 11 H2(g), in eV", "methods_and_checks": ["Plane-wave PAW DFT. rev-vdW-DF2 made the structures and vibrations, from starts that learned potentials proposed, and r²SCAN+rVV10, optB88-vdW and RPBE are single points on those structures. optB88-vdW is close kin to rev-vdW-DF2, so their agreement shows little, and RPBE has no dispersion, so it binds large fragments too weakly. A star marks what is adsorbed. Each fragment is alone in its cell on a clean face, where a film that grows is crowded and rough. Energies are electronic, with no zero-point energy unless they say so. Against 9 binding energies of H, O and small molecules on Ru, Rh and Ir, derived from measurements, the mean absolute error was 0.33 eV (29% of the mean size) in rev-vdW-DF2, 0.49 (43%) in r²SCAN+rVV10, 0.33 (29%) in optB88-vdW and 0.29 (25%) in RPBE. In rev-vdW-DF2, all of them were too strong. RPBE's error is mostly that of NH₃ and two alkanes, which it binds too weakly or not at all. In rev-vdW-DF2, 7 differences between them of over 0.2 eV (0.61 on average) were 25% off, and 100% had the right sign. So rev-vdW-DF2 missed our pass mark (0.2 eV and 25%, with differences under 50% off and 85% right in sign). Trends between faces are barely tested. No measured case had a halogen, a precursor or a large ligand, or was on Mo or a compound. In all 26 whole reactions that were checked against tabulated enthalpies (of metal halides, carbonyls and RuO₄), all four methods put the way from the gaseous precursor to the film too far uphill, by a mean 1.6 to 1.9 eV a molecule (47% to 57% of the mean size). Their spread doesn't show this error, and how it's shared among the steps is unknown."], "members": [{"member": "CsCl-type RuSi(110)", "rev-vdW-DF2": 6.42, "r²SCAN+rVV10": 7.25, "optB88-vdW": 6.24, "RPBE": 8.57}, {"member": "Ru(0001)", "rev-vdW-DF2": 5.36, "r²SCAN+rVV10": 5.9, "optB88-vdW": 5.22, "RPBE": 7.69}, {"member": "Ru(10-11)", "rev-vdW-DF2": 4.54, "r²SCAN+rVV10": 5.02, "optB88-vdW": 4.49, "RPBE": 7.29}, {"member": "Ru(10-15)", "rev-vdW-DF2": 3.91, "r²SCAN+rVV10": 4.31, "optB88-vdW": 3.84, "RPBE": 6.54}, {"member": "RuAl(100)", "note": "It is 0.11 eV higher in rev-vdW-DF2 in the lowest pose found with no bond past the usual limit.", "rev-vdW-DF2": 5.31, "r²SCAN+rVV10": 6.4, "optB88-vdW": 4.93, "RPBE": 6.88}, {"member": "RuAl(110)", "rev-vdW-DF2": 5.34, "r²SCAN+rVV10": 5.73, "optB88-vdW": 5.36, "RPBE": 7.81}], "agreement": {"margin": 0.05, "all methods but RPBE": {"on_each_member's_sign": {"agree": 6, "disagree": 0}, "on_each_pair's_order": {"agree": 12, "disagree": 3}}, "all methods": {"on_each_member's_sign": {"agree": 6, "disagree": 0}, "on_each_pair's_order": {"agree": 11, "disagree": 4}}, "r²SCAN+rVV10 against rev-vdW-DF2": {"on_each_member's_sign": {"agree": 6, "disagree": 0}, "on_each_pair's_order": {"agree": 12, "disagree": 0, "too_close_to_tell": 3}, "mean_difference": 0.622, "mean_absolute_difference_as_percent_of_the_mean_size": 12.1, "mean_absolute_difference_in_changes_between_members_as_percent_of_their_mean_size": 32.2}, "optB88-vdW against rev-vdW-DF2": {"on_each_member's_sign": {"agree": 6, "disagree": 0}, "on_each_pair's_order": {"agree": 12, "disagree": 0, "too_close_to_tell": 3}, "mean_difference": -0.133, "mean_absolute_difference_as_percent_of_the_mean_size": 2.7, "mean_absolute_difference_in_changes_between_members_as_percent_of_their_mean_size": 16.4}, "RPBE against rev-vdW-DF2": {"on_each_member's_sign": {"agree": 6, "disagree": 0}, "on_each_pair's_order": {"agree": 11, "disagree": 1, "too_close_to_tell": 3}, "mean_difference": 2.32, "mean_absolute_difference_as_percent_of_the_mean_size": 45.0, "mean_absolute_difference_in_changes_between_members_as_percent_of_their_mean_size": 49.7}}}]}